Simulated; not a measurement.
{"formula": "La2Pd9Ag", "space_group": "P4/mmm", "property": "orbital make-up of the electronic states", "method": {"name": "r²SCAN, with Löwdin's projections of the states", "program": "our DFT code", "known_error": "In our tests on 61 crystals, our DFT code and VASP agreed within 0.05 eV on a centre and 1 point on a share nine times in ten, but another choice of orbitals often changes a share by 10 to 60% of itself, and typically moves a centre by 0.1 eV, or by 0.3 for an early metal's d and 0.7 for a metal's p."}, "notes": ["Our DFT code projects the states on free atoms' orbitals, made orthogonal by Löwdin's method, and our own script averages over energy, so counts and shares are approximate.", "A shell's centre is the mean energy of the middle 80% of its filled states, over all its element's atoms, and its marks are the means around their 10% and 90% points. Its count includes its share of the bonds, so a formally empty shell has one too.", "Energies are from the Fermi level, and states are counted down to −12 eV, or −17 for La 5d. A shell may have gaps between its marks, so its centre is a mean and needn't be a level. Weight in a distant band can pull a mark far out, and the centre too.", "Densities of states are of both spins, and are converged to about 5%, except beside narrow peaks and in dips. Those at the Fermi level are averaged over about 0.1 eV, so beside a steep edge they take in its tail.", "The rest of the states lies in shells that aren't named, such as most elements' outer s, or in no orbital, as between the atoms. Most metals' empty p shells aren't projected on, so their neighbours' counts and shares take in part of that weight.", "The d shell of La is wide enough to take in part of the neighbours' states, so its weight in the filled states and at the Fermi level can be too high.", "The f shell of La is empty in the free atom, so its count is mixed in from other states, and its weight in the filled states and at the Fermi level depends much on the projection."], "values": {"filled_shells": {"La 5d": {"electrons_per_atom": 2.1, "centre_eV": -2.95, "lower_mark_eV": -4.4, "upper_mark_eV": -0.9}, "La 4f": {"electrons_per_atom": 0.3, "centre_eV": -2.27, "lower_mark_eV": -3.8, "upper_mark_eV": -0.9}, "Pd 4d": {"electrons_per_atom": 9.3, "centre_eV": -2.4, "lower_mark_eV": -4.0, "upper_mark_eV": -0.8}, "Ag 4d": {"electrons_per_atom": 9.8, "centre_eV": -4.19, "lower_mark_eV": -4.9, "upper_mark_eV": -1.8}}, "states_at_the_fermi_level_per_eV_per_atom": 0.66, "mean_states_per_eV_per_atom_in_ranges_from_the_fermi_level": {"−1.5 to 0 eV": 1.33, "−0.3 to 0 eV": 0.81, "0 to 0.3 eV": 0.41, "0 to 1.5 eV": 0.24}, "shares_at_the_fermi_level_percent": {"Pd 4d": 63, "La 5d": 11, "Ag 4d": 2, "La 4f": 1, "the rest": 23}, "states_at_the_fermi_level_per_eV_per_atom_of_its_element": {"La 5d": 0.45, "La 4f": 0.026, "Pd 4d": 0.56, "Ag 4d": 0.17}}, "structure": {"cell": {"a": 4.168, "c": 12.135}, "sites": [["La", "2g", 0, 0, 0.3223], ["Pd", "1c", 0.5, 0.5, 0], ["Pd", "2e", 0, 0.5, 0.5], ["Pd", "2h", 0.5, 0.5, 0.3288], ["Pd", "4i", 0, 0.5, 0.1543], ["Ag", "1a", 0, 0, 0]], "relaxed_in": "r²SCAN", "starting_structure": "a calculated one from the Alexandria database"}, "ground_state": {"method": "r²SCAN", "program": "our DFT code", "energy_above_hull_meV_per_atom": 53, "magnetic_order": "none"}, "notes_on_the_results": {"notes": ["Within 1.5 eV of the Fermi level the density of states, per eV and atom and averaged over about 0.1 eV, is highest (2.16) at the lower end of that range. Within 1.5 eV of the Fermi level it is lowest (0.12) at the upper end of that range."]}, "run_times": {"this_property": ["Our DFT code, r²SCAN single point with density of states (12 atoms, 243 k-points, 1,536-point k-mesh for the density of states): 46 s on 16 vCPUs (Intel Xeon)."]}}